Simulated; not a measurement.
{"formula": "Ag2AlSnTe4", "space_group": "I-4", "property": "magnetic ground state among collinear orders", "method": {"name": "r²SCAN+rVV10", "program": "dft", "known_error": "On metals with no moment on V to Ni or in an f shell in our tests, it told rightly whether a magnet has a net moment or is an antiferromagnet in 4 of 7, gave moments to 7 of 18 that have no magnetic order, and made weak magnets' moments several times too large. Its competing phases and elements may have used any of our builds. Put on one zero, their energies agreed within 0.13 meV per atom in nine of ten, but about one magnetic run in fifty ended in another state."}, "notes": ["The moments are spins alone, and a site's is that within a sphere whose radius is about 0.4 of its atom's shortest bond.", "The values leave out spin–orbit coupling."], "caution": "Some of these results are doubtful; see the notes after them.", "values": {"magnetic_order": "ferromagnetic", "kind_of_order_is_decided_in_this_method": false, "net_moment_μB_per_formula_unit": 0.25, "magnetisation_T": 0.011, "site_moments_μB": {"Sn": 0.03}, "spin_polarisation_at_fermi_level_percent": -5, "list_of_orders": [{"order": "parallel spins", "energy_meV_per_magnetic_atom": 0}, {"order": "no moments", "energy_meV_per_magnetic_atom": 0.3}]}, "structure": {"cell": {"a": 6.441, "c": 12.686}, "sites": [["Ag", "2a", 0, 0, 0], ["Ag", "2c", 0, 0.5, 0.25], ["Al", "2b", 0, 0, 0.5], ["Sn", "2d", 0, 0.5, 0.75], ["Te", "8g", 0.2272, 0.2512, 0.3843]], "relaxed_in": "r²SCAN+rVV10", "starting_structure": "a calculated one from the Alexandria database"}, "ground_state": {"method": "r²SCAN+rVV10", "program": "dft", "energy_above_hull_meV_per_atom": 96}, "notes_on_the_results": {"notes": ["By their coarse meshes of k-points, the list's energies can be several meV off.", "The polarisation is averaged over about 0.1 eV, and is negative since it favours the minority spin.", "The magnetic order is undecided, since no order with opposed spins was tried. The values are for parallel spins. DFT often gives a metal weak moments that the real one lacks, so this one's may not be real.", "This is the lowest state found from two collinear starts. The list's distances and energies, per Sn or Te atom, are from rougher runs with fewer k-points, on the structure relaxed from parallel spins. With the full k-points, and relaxed only where that promised a gain, the best other state lies 0.2 meV per Sn or Te atom higher.", "It isn't a half-metal: the majority spin has a gap of 0.86 eV, but the Fermi level lies 0.31 eV below it.", "Its states at the Fermi level have no value with spin–orbit coupling, since the ground state and the further runs with it and without it don't all have the same net moment, which may or may not be the coupling's doing."]}}